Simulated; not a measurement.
{"series": "S on the dangling bonds in a stack of HfO₂/SiO₂ on Si(001)", "what_changes": "the site", "about": "These values are gathered from the members' own records, and the series may have further members that aren't given here. A pair of members is compared in the methods that have both. The methods disagree on it if two put it in opposite orders, each by more than any stated margin, and it's otherwise too close to tell if one is within that margin. Signs are counted likewise. A percentage is null where the mean size is within the margin. Agreement between methods doesn't show that they're right.", "quantities": [{"quantity": "the binding energy against the free atoms or radicals, in eV, with the Fermi level at mid-gap in Si", "methods_and_checks": ["Plane-wave PAW DFT, with waves that fade out about a cutoff of 510 eV and end at 561, the one k-point (¼, ¼, ¼) and 0.01 eV of Gaussian smearing. The meta-GGA r²SCAN and the screened hybrid HSE06 each relaxed all the atoms, at a fixed lattice. The learned potential PET-MAD proposed the forms. Each defect is in its lowest held charge, and a group such as OH is whole unless a note says otherwise. A layer's band edges are calculated apart, in the same functional on a k-mesh, and lined up by the potential at its inner atoms. They are the bulk material's, and lack a thin layer's confinement, though a monolayer's are those of the lone sheet. A crystal's have r²SCAN's shift from spin–orbit coupling, which nothing else has, and a glass's lie in the tails of its bands. Against 10 measured activation energies of H₂'s reaction with dangling bonds and of the H's loss, with zero-point terms, HSE06 was 0.35 eV off on average (16% of their size). That missed our marks, but beat predicting no change between like cases. The others' mean misses were: HISS 0.36 eV (17%), r²SCAN 0.39 eV (18%). At the Si and Ge of a channel, its barriers counted from H₂ in the gas were on average 0.33 eV too low (21%), and its energies to free an H atom 0.48 eV too high (18%). Some of the measured barriers count from H₂ dissolved in the oxide, which could move that first error by 0.1 eV (6%) either way. Those are all in Si, SiGe, SiC or SiO₂, and no other material's, passivant's or step's energy was checked. r²SCAN's anharmonic X–H stretches were on average 2.6% from 12 measured ones, some of them on free surfaces. That failed our check, as it did no better between like cases than predicting no change. Against 10 measured levels of dangling bonds at Si and SiC under SiO₂, HSE06 was 0.58 eV off on average (28% of the gap). That failed our check, as it did no better between like cases than predicting no change. On Si its +1/0 levels were on average 0.31 eV too low (28%), and its 0/−1 levels 0.13 eV too high (12%). On SiC those of a C adatom over a second-layer C, which may not be the measured centre, were 2.01 eV too high (62%). Against 46 measured levels of main-group defects in bulk crystals, placed in the middle of such stacks' channels, HSE06 gave a value for 43, and was 0.13 eV off on average (7% of the gap). That missed our marks, but beat predicting no change between like cases. Against 24 measured levels of transition metals placed likewise, HSE06 was 0.18 eV off on average (13% of the gap). That passed our check. Against 9 measured levels in insulators, which are less surely assigned, HSE06 gave a value for 7, and was 0.54 eV off on average (8% of the insulator's calculated gap), mostly too low. That missed our marks, but beat predicting no change between like cases. Against 36 measured valence offsets at insulators, HSE06 was 0.73 eV off on average (36% of their size), mostly too low. That missed our marks, but beat predicting no change between like cases. HSE06's isotropic hyperfine couplings were a median of 22% from 9 measured ones. That missed our marks, but beat predicting no change between like cases. For HfO₂/SiO₂ on Si(001), the HSE06 barrier for holes from Si into amorphous SiO₂, as a mean over its interfaces, is 0.61 eV (14%) under the median of 4 laboratories' measurements. For HfO₂/SiO₂ on Si(001), the HSE06 barrier for holes from amorphous HfO₂ into amorphous SiO₂, as a mean over its interfaces, is 0.54 eV (53%) under the median of 2 laboratories' measurements. For HfO₂/SiO₂ on Si(001), the HSE06 barrier for electrons from the valence edge of Si into amorphous SiO₂, as a mean over its interfaces, is 0.63 eV (15%) under the median of 2 laboratories' measurements. "], "members": [{"member": "a dangling bond on Si, backed by two Si and one O, at H102, 0.6 Å into the Si from interface 1, the upper (001) face of Si under SiO₂", "note": "At mid-gap HSE06 has the charge 0 when bare, and −1 with the passivant. The stack was built round an H atom at this site, so a larger passivant may have less room than one that was there as the insulator grew. In HSE06 the passivant isn't only a cap, as it also bonds to other atoms: in charge +1, Si88 and Si96; in charge 0, Si92. Such a charge's energies aren't those of one bond. With the passivant: In r²SCAN charge +1 lies 1.10 eV lower, by its relaxation alone, once the defect has moved to a site nearby, which isn't counted here. With the passivant: In charge 0 the atoms ended in different forms in HSE06 and r²SCAN, so part of their difference is one of structure. With the passivant: In HSE06's charge 0 the defect's rebonding has left Si93 short of a bond, about 6 Å away and 0.5 Å into the Si from interface 1, the upper (001) face of Si under SiO₂. In charge 0 an unpaired electron is centred there. A carrier on such an atom counts as staying at the defect, but the place given and the model of the images don't follow it there. ", "HSE06": 3.56, "HISS": 3.45, "r²SCAN": 3.88}, {"member": "a dangling bond on Si, backed by two Si and one O, at H114, 0.5 Å into the Si from interface 4, the lower (001) face of Si under SiO₂", "note": "At mid-gap HSE06 has the charge 0 when bare, and −1 with the passivant. The stack was built round an H atom at this site, so a larger passivant may have less room than one that was there as the insulator grew. In HSE06 the passivant isn't only a cap, as it also bonds to other atoms: in charge +1 and 0, Si7. Such a charge's energies aren't those of one bond. With the passivant: In charge 0 the atoms ended in different forms in HSE06 and r²SCAN, so part of their difference is one of structure. With the passivant: In HSE06's charge +1 and 0 the defect's rebonding has left Si16 short of a bond, about 6 Å away and 1.9 Å into the Si from interface 4, the lower (001) face of Si under SiO₂. In charge 0 an unpaired electron is centred there. A carrier on such an atom counts as staying at the defect, but the place given and the model of the images don't follow it there. ", "HSE06": 4.11, "HISS": 3.98, "r²SCAN": 4.45}], "agreement": {"margin": 0.05, "all methods": {"on_each_member's_sign": {"agree": 2, "disagree": 0}, "on_each_pair's_order": {"agree": 1, "disagree": 0}}, "HISS against HSE06": {"on_each_member's_sign": {"agree": 2, "disagree": 0}, "on_each_pair's_order": {"agree": 1, "disagree": 0}, "mean_difference": -0.12, "mean_absolute_difference_as_percent_of_the_mean_size": 3.1, "mean_absolute_difference_in_changes_between_members_as_percent_of_their_mean_size": 3.6}, "r²SCAN against HSE06": {"on_each_member's_sign": {"agree": 2, "disagree": 0}, "on_each_pair's_order": {"agree": 1, "disagree": 0}, "mean_difference": 0.33, "mean_absolute_difference_as_percent_of_the_mean_size": 8.6, "mean_absolute_difference_in_changes_between_members_as_percent_of_their_mean_size": 3.6}}}, {"quantity": "the energy that passivation takes up, in eV, with atoms exchanged with their elements and the Fermi level at mid-gap in Si", "methods_and_checks": ["Plane-wave PAW DFT, with waves that fade out about a cutoff of 510 eV and end at 561, the one k-point (¼, ¼, ¼) and 0.01 eV of Gaussian smearing. The meta-GGA r²SCAN and the screened hybrid HSE06 each relaxed all the atoms, at a fixed lattice. The learned potential PET-MAD proposed the forms. Each defect is in its lowest held charge, and a group such as OH is whole unless a note says otherwise. A layer's band edges are calculated apart, in the same functional on a k-mesh, and lined up by the potential at its inner atoms. They are the bulk material's, and lack a thin layer's confinement, though a monolayer's are those of the lone sheet. A crystal's have r²SCAN's shift from spin–orbit coupling, which nothing else has, and a glass's lie in the tails of its bands. Against 10 measured activation energies of H₂'s reaction with dangling bonds and of the H's loss, with zero-point terms, HSE06 was 0.35 eV off on average (16% of their size). That missed our marks, but beat predicting no change between like cases. The others' mean misses were: HISS 0.36 eV (17%), r²SCAN 0.39 eV (18%). At the Si and Ge of a channel, its barriers counted from H₂ in the gas were on average 0.33 eV too low (21%), and its energies to free an H atom 0.48 eV too high (18%). Some of the measured barriers count from H₂ dissolved in the oxide, which could move that first error by 0.1 eV (6%) either way. Those are all in Si, SiGe, SiC or SiO₂, and no other material's, passivant's or step's energy was checked. r²SCAN's anharmonic X–H stretches were on average 2.6% from 12 measured ones, some of them on free surfaces. That failed our check, as it did no better between like cases than predicting no change. Against 10 measured levels of dangling bonds at Si and SiC under SiO₂, HSE06 was 0.58 eV off on average (28% of the gap). That failed our check, as it did no better between like cases than predicting no change. On Si its +1/0 levels were on average 0.31 eV too low (28%), and its 0/−1 levels 0.13 eV too high (12%). On SiC those of a C adatom over a second-layer C, which may not be the measured centre, were 2.01 eV too high (62%). Against 46 measured levels of main-group defects in bulk crystals, placed in the middle of such stacks' channels, HSE06 gave a value for 43, and was 0.13 eV off on average (7% of the gap). That missed our marks, but beat predicting no change between like cases. Against 24 measured levels of transition metals placed likewise, HSE06 was 0.18 eV off on average (13% of the gap). That passed our check. Against 9 measured levels in insulators, which are less surely assigned, HSE06 gave a value for 7, and was 0.54 eV off on average (8% of the insulator's calculated gap), mostly too low. That missed our marks, but beat predicting no change between like cases. Against 36 measured valence offsets at insulators, HSE06 was 0.73 eV off on average (36% of their size), mostly too low. That missed our marks, but beat predicting no change between like cases. HSE06's isotropic hyperfine couplings were a median of 22% from 9 measured ones. That missed our marks, but beat predicting no change between like cases. For HfO₂/SiO₂ on Si(001), the HSE06 barrier for holes from Si into amorphous SiO₂, as a mean over its interfaces, is 0.61 eV (14%) under the median of 4 laboratories' measurements. For HfO₂/SiO₂ on Si(001), the HSE06 barrier for holes from amorphous HfO₂ into amorphous SiO₂, as a mean over its interfaces, is 0.54 eV (53%) under the median of 2 laboratories' measurements. For HfO₂/SiO₂ on Si(001), the HSE06 barrier for electrons from the valence edge of Si into amorphous SiO₂, as a mean over its interfaces, is 0.63 eV (15%) under the median of 2 laboratories' measurements. "], "members": [{"member": "a dangling bond on Si, backed by two Si and one O, at H102, 0.6 Å into the Si from interface 1, the upper (001) face of Si under SiO₂", "note": "At mid-gap HSE06 has the charge 0 when bare, and −1 with the passivant. The stack was built round an H atom at this site, so a larger passivant may have less room than one that was there as the insulator grew. In HSE06 the passivant isn't only a cap, as it also bonds to other atoms: in charge +1, Si88 and Si96; in charge 0, Si92. Such a charge's energies aren't those of one bond. With the passivant: In r²SCAN charge +1 lies 1.10 eV lower, by its relaxation alone, once the defect has moved to a site nearby, which isn't counted here. With the passivant: In charge 0 the atoms ended in different forms in HSE06 and r²SCAN, so part of their difference is one of structure. With the passivant: In HSE06's charge 0 the defect's rebonding has left Si93 short of a bond, about 6 Å away and 0.5 Å into the Si from interface 1, the upper (001) face of Si under SiO₂. In charge 0 an unpaired electron is centred there. A carrier on such an atom counts as staying at the defect, but the place given and the model of the images don't follow it there. ", "HSE06": -0.72, "HISS": -0.76, "r²SCAN": -0.94}, {"member": "a dangling bond on Si, backed by two Si and one O, at H114, 0.5 Å into the Si from interface 4, the lower (001) face of Si under SiO₂", "note": "At mid-gap HSE06 has the charge 0 when bare, and −1 with the passivant. The stack was built round an H atom at this site, so a larger passivant may have less room than one that was there as the insulator grew. In HSE06 the passivant isn't only a cap, as it also bonds to other atoms: in charge +1 and 0, Si7. Such a charge's energies aren't those of one bond. With the passivant: In charge 0 the atoms ended in different forms in HSE06 and r²SCAN, so part of their difference is one of structure. With the passivant: In HSE06's charge +1 and 0 the defect's rebonding has left Si16 short of a bond, about 6 Å away and 1.9 Å into the Si from interface 4, the lower (001) face of Si under SiO₂. In charge 0 an unpaired electron is centred there. A carrier on such an atom counts as staying at the defect, but the place given and the model of the images don't follow it there. ", "HSE06": -1.27, "HISS": -1.29, "r²SCAN": -1.5}], "agreement": {"margin": 0.05, "all methods": {"on_each_member's_sign": {"agree": 2, "disagree": 0}, "on_each_pair's_order": {"agree": 1, "disagree": 0}}, "HISS against HSE06": {"on_each_member's_sign": {"agree": 2, "disagree": 0}, "on_each_pair's_order": {"agree": 1, "disagree": 0}, "mean_difference": -0.03, "mean_absolute_difference_as_percent_of_the_mean_size": 3.0, "mean_absolute_difference_in_changes_between_members_as_percent_of_their_mean_size": 3.6}, "r²SCAN against HSE06": {"on_each_member's_sign": {"agree": 2, "disagree": 0}, "on_each_pair's_order": {"agree": 1, "disagree": 0}, "mean_difference": -0.225, "mean_absolute_difference_as_percent_of_the_mean_size": 22.6, "mean_absolute_difference_in_changes_between_members_as_percent_of_their_mean_size": 1.8}}}, {"quantity": "the level +1/0 with the passivant, in eV over the valence edge of Si", "methods_and_checks": ["Plane-wave PAW DFT, with waves that fade out about a cutoff of 510 eV and end at 561, the one k-point (¼, ¼, ¼) and 0.01 eV of Gaussian smearing. The meta-GGA r²SCAN and the screened hybrid HSE06 each relaxed all the atoms, at a fixed lattice. The learned potential PET-MAD proposed the forms. Each defect is in its lowest held charge, and a group such as OH is whole unless a note says otherwise. A layer's band edges are calculated apart, in the same functional on a k-mesh, and lined up by the potential at its inner atoms. They are the bulk material's, and lack a thin layer's confinement, though a monolayer's are those of the lone sheet. A crystal's have r²SCAN's shift from spin–orbit coupling, which nothing else has, and a glass's lie in the tails of its bands. Against 10 measured activation energies of H₂'s reaction with dangling bonds and of the H's loss, with zero-point terms, HSE06 was 0.35 eV off on average (16% of their size). That missed our marks, but beat predicting no change between like cases. The others' mean misses were: HISS 0.36 eV (17%), r²SCAN 0.39 eV (18%). At the Si and Ge of a channel, its barriers counted from H₂ in the gas were on average 0.33 eV too low (21%), and its energies to free an H atom 0.48 eV too high (18%). Some of the measured barriers count from H₂ dissolved in the oxide, which could move that first error by 0.1 eV (6%) either way. Those are all in Si, SiGe, SiC or SiO₂, and no other material's, passivant's or step's energy was checked. r²SCAN's anharmonic X–H stretches were on average 2.6% from 12 measured ones, some of them on free surfaces. That failed our check, as it did no better between like cases than predicting no change. Against 10 measured levels of dangling bonds at Si and SiC under SiO₂, HSE06 was 0.58 eV off on average (28% of the gap). That failed our check, as it did no better between like cases than predicting no change. On Si its +1/0 levels were on average 0.31 eV too low (28%), and its 0/−1 levels 0.13 eV too high (12%). On SiC those of a C adatom over a second-layer C, which may not be the measured centre, were 2.01 eV too high (62%). Against 46 measured levels of main-group defects in bulk crystals, placed in the middle of such stacks' channels, HSE06 gave a value for 43, and was 0.13 eV off on average (7% of the gap). That missed our marks, but beat predicting no change between like cases. Against 24 measured levels of transition metals placed likewise, HSE06 was 0.18 eV off on average (13% of the gap). That passed our check. Against 9 measured levels in insulators, which are less surely assigned, HSE06 gave a value for 7, and was 0.54 eV off on average (8% of the insulator's calculated gap), mostly too low. That missed our marks, but beat predicting no change between like cases. Against 36 measured valence offsets at insulators, HSE06 was 0.73 eV off on average (36% of their size), mostly too low. That missed our marks, but beat predicting no change between like cases. HSE06's isotropic hyperfine couplings were a median of 22% from 9 measured ones. That missed our marks, but beat predicting no change between like cases. For HfO₂/SiO₂ on Si(001), the HSE06 barrier for holes from Si into amorphous SiO₂, as a mean over its interfaces, is 0.61 eV (14%) under the median of 4 laboratories' measurements. For HfO₂/SiO₂ on Si(001), the HSE06 barrier for holes from amorphous HfO₂ into amorphous SiO₂, as a mean over its interfaces, is 0.54 eV (53%) under the median of 2 laboratories' measurements. For HfO₂/SiO₂ on Si(001), the HSE06 barrier for electrons from the valence edge of Si into amorphous SiO₂, as a mean over its interfaces, is 0.63 eV (15%) under the median of 2 laboratories' measurements. "], "members": [{"member": "a dangling bond on Si, backed by two Si and one O, at H102, 0.6 Å into the Si from interface 1, the upper (001) face of Si under SiO₂", "note": "The stack was built round an H atom at this site, so a larger passivant may have less room than one that was there as the insulator grew. In HSE06 the passivant isn't only a cap, as it also bonds to other atoms: in charge +1, Si88 and Si96; in charge 0, Si92. Such a charge's energies aren't those of one bond. With the passivant: In r²SCAN charge +1 lies 1.10 eV lower, by its relaxation alone, once the defect has moved to a site nearby, which isn't counted here. With the passivant: In charge 0 the atoms ended in different forms in HSE06 and r²SCAN, so part of their difference is one of structure. With the passivant: In HSE06's charge 0 the defect's rebonding has left Si93 short of a bond, about 6 Å away and 0.5 Å into the Si from interface 1, the upper (001) face of Si under SiO₂. In charge 0 an unpaired electron is centred there. A carrier on such an atom counts as staying at the defect, but the place given and the model of the images don't follow it there. ", "HSE06": -0.31, "HISS": -0.31, "TASK": -0.9, "r²SCAN": -0.75}, {"member": "a dangling bond on Si, backed by two Si and one O, at H114, 0.5 Å into the Si from interface 4, the lower (001) face of Si under SiO₂", "note": "The stack was built round an H atom at this site, so a larger passivant may have less room than one that was there as the insulator grew. In HSE06 the passivant isn't only a cap, as it also bonds to other atoms: in charge +1 and 0, Si7. Such a charge's energies aren't those of one bond. With the passivant: In charge 0 the atoms ended in different forms in HSE06 and r²SCAN, so part of their difference is one of structure. With the passivant: In HSE06's charge +1 and 0 the defect's rebonding has left Si16 short of a bond, about 6 Å away and 1.9 Å into the Si from interface 4, the lower (001) face of Si under SiO₂. In charge 0 an unpaired electron is centred there. A carrier on such an atom counts as staying at the defect, but the place given and the model of the images don't follow it there. ", "HSE06": 0.28, "HISS": 0.34, "TASK": 0.09}], "agreement": {"margin": 0.05, "HISS against HSE06": {"on_each_member's_sign": {"agree": 2, "disagree": 0}, "on_each_pair's_order": {"agree": 1, "disagree": 0}, "mean_difference": 0.03, "mean_absolute_difference_as_percent_of_the_mean_size": 10.2, "mean_absolute_difference_in_changes_between_members_as_percent_of_their_mean_size": 10.2}, "TASK against HSE06": {"on_each_member's_sign": {"agree": 2, "disagree": 0}, "on_each_pair's_order": {"agree": 1, "disagree": 0}, "mean_difference": -0.39, "mean_absolute_difference_as_percent_of_the_mean_size": 132.2, "mean_absolute_difference_in_changes_between_members_as_percent_of_their_mean_size": 67.8}}}, {"quantity": "the level 0/−1 with the passivant, in eV over the valence edge of Si", "methods_and_checks": ["Plane-wave PAW DFT, with waves that fade out about a cutoff of 510 eV and end at 561, the one k-point (¼, ¼, ¼) and 0.01 eV of Gaussian smearing. The meta-GGA r²SCAN and the screened hybrid HSE06 each relaxed all the atoms, at a fixed lattice. The learned potential PET-MAD proposed the forms. Each defect is in its lowest held charge, and a group such as OH is whole unless a note says otherwise. A layer's band edges are calculated apart, in the same functional on a k-mesh, and lined up by the potential at its inner atoms. They are the bulk material's, and lack a thin layer's confinement, though a monolayer's are those of the lone sheet. A crystal's have r²SCAN's shift from spin–orbit coupling, which nothing else has, and a glass's lie in the tails of its bands. Against 10 measured activation energies of H₂'s reaction with dangling bonds and of the H's loss, with zero-point terms, HSE06 was 0.35 eV off on average (16% of their size). That missed our marks, but beat predicting no change between like cases. The others' mean misses were: HISS 0.36 eV (17%), r²SCAN 0.39 eV (18%). At the Si and Ge of a channel, its barriers counted from H₂ in the gas were on average 0.33 eV too low (21%), and its energies to free an H atom 0.48 eV too high (18%). Some of the measured barriers count from H₂ dissolved in the oxide, which could move that first error by 0.1 eV (6%) either way. Those are all in Si, SiGe, SiC or SiO₂, and no other material's, passivant's or step's energy was checked. r²SCAN's anharmonic X–H stretches were on average 2.6% from 12 measured ones, some of them on free surfaces. That failed our check, as it did no better between like cases than predicting no change. Against 10 measured levels of dangling bonds at Si and SiC under SiO₂, HSE06 was 0.58 eV off on average (28% of the gap). That failed our check, as it did no better between like cases than predicting no change. On Si its +1/0 levels were on average 0.31 eV too low (28%), and its 0/−1 levels 0.13 eV too high (12%). On SiC those of a C adatom over a second-layer C, which may not be the measured centre, were 2.01 eV too high (62%). Against 46 measured levels of main-group defects in bulk crystals, placed in the middle of such stacks' channels, HSE06 gave a value for 43, and was 0.13 eV off on average (7% of the gap). That missed our marks, but beat predicting no change between like cases. Against 24 measured levels of transition metals placed likewise, HSE06 was 0.18 eV off on average (13% of the gap). That passed our check. Against 9 measured levels in insulators, which are less surely assigned, HSE06 gave a value for 7, and was 0.54 eV off on average (8% of the insulator's calculated gap), mostly too low. That missed our marks, but beat predicting no change between like cases. Against 36 measured valence offsets at insulators, HSE06 was 0.73 eV off on average (36% of their size), mostly too low. That missed our marks, but beat predicting no change between like cases. HSE06's isotropic hyperfine couplings were a median of 22% from 9 measured ones. That missed our marks, but beat predicting no change between like cases. For HfO₂/SiO₂ on Si(001), the HSE06 barrier for holes from Si into amorphous SiO₂, as a mean over its interfaces, is 0.61 eV (14%) under the median of 4 laboratories' measurements. For HfO₂/SiO₂ on Si(001), the HSE06 barrier for holes from amorphous HfO₂ into amorphous SiO₂, as a mean over its interfaces, is 0.54 eV (53%) under the median of 2 laboratories' measurements. For HfO₂/SiO₂ on Si(001), the HSE06 barrier for electrons from the valence edge of Si into amorphous SiO₂, as a mean over its interfaces, is 0.63 eV (15%) under the median of 2 laboratories' measurements. "], "members": [{"member": "a dangling bond on Si, backed by two Si and one O, at H102, 0.6 Å into the Si from interface 1, the upper (001) face of Si under SiO₂", "note": "The stack was built round an H atom at this site, so a larger passivant may have less room than one that was there as the insulator grew. In HSE06 the passivant isn't only a cap, as it also bonds to other atoms: in charge +1, Si88 and Si96; in charge 0, Si92. Such a charge's energies aren't those of one bond. With the passivant: In r²SCAN charge +1 lies 1.10 eV lower, by its relaxation alone, once the defect has moved to a site nearby, which isn't counted here. With the passivant: In charge 0 the atoms ended in different forms in HSE06 and r²SCAN, so part of their difference is one of structure. With the passivant: In HSE06's charge 0 the defect's rebonding has left Si93 short of a bond, about 6 Å away and 0.5 Å into the Si from interface 1, the upper (001) face of Si under SiO₂. In charge 0 an unpaired electron is centred there. A carrier on such an atom counts as staying at the defect, but the place given and the model of the images don't follow it there. ", "HSE06": 0.42, "HISS": 0.72, "TASK": 0.16, "r²SCAN": 0.22}, {"member": "a dangling bond on Si, backed by two Si and one O, at H114, 0.5 Å into the Si from interface 4, the lower (001) face of Si under SiO₂", "note": "The stack was built round an H atom at this site, so a larger passivant may have less room than one that was there as the insulator grew. In HSE06 the passivant isn't only a cap, as it also bonds to other atoms: in charge +1 and 0, Si7. Such a charge's energies aren't those of one bond. With the passivant: In charge 0 the atoms ended in different forms in HSE06 and r²SCAN, so part of their difference is one of structure. With the passivant: In HSE06's charge +1 and 0 the defect's rebonding has left Si16 short of a bond, about 6 Å away and 1.9 Å into the Si from interface 4, the lower (001) face of Si under SiO₂. In charge 0 an unpaired electron is centred there. A carrier on such an atom counts as staying at the defect, but the place given and the model of the images don't follow it there. ", "HSE06": 0.29, "HISS": 0.49, "TASK": -0.35, "r²SCAN": 0.08}], "agreement": {"margin": 0.05, "HISS against HSE06": {"on_each_member's_sign": {"agree": 2, "disagree": 0}, "on_each_pair's_order": {"agree": 1, "disagree": 0}, "mean_difference": 0.25, "mean_absolute_difference_as_percent_of_the_mean_size": 70.4, "mean_absolute_difference_in_changes_between_members_as_percent_of_their_mean_size": 76.9}, "TASK against HSE06": {"on_each_member's_sign": {"agree": 1, "disagree": 1}, "on_each_pair's_order": {"agree": 1, "disagree": 0}, "mean_difference": -0.45, "mean_absolute_difference_as_percent_of_the_mean_size": 126.8, "mean_absolute_difference_in_changes_between_members_as_percent_of_their_mean_size": 292.3}, "r²SCAN against HSE06": {"on_each_member's_sign": {"agree": 2, "disagree": 0}, "on_each_pair's_order": {"agree": 1, "disagree": 0}, "mean_difference": -0.205, "mean_absolute_difference_as_percent_of_the_mean_size": 57.7, "mean_absolute_difference_in_changes_between_members_as_percent_of_their_mean_size": 7.7}}}]}